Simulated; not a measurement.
{"formula": "BaMgO2", "space_group": "P4/nmm", "property": "point defect", "of": {"defect": "Al on Mg's site"}, "method": {"name": "HSE06 supercell at one k-point, with the atoms held where r²SCAN left them after a search in PBEsol, and corrected for its size", "program": "VASP 6.6.1, with our DFT code for the band gap and the permittivities, and pydefect 0.10.1 for the correction"}, "notes": ["Charges from +1 to −1 were calculated, in a supercell of 64 atoms whose images lie 11.1 Å apart. There, at one mean-value k-point, away from Γ, VASP relaxed eleven defect structures with PBEsol, and then, with r²SCAN, the best at each charge that the defect held. A relaxation stops, often at its first step in the second functional, once it is predicted to gain under 4 meV more in the first or 8 meV in the second, and that gain is counted. One that runs out of steps may have up to 50 meV left. The size correction (after Kumagai and Oba) uses a static permittivity of 19.3 to 19.4 by axis.", "Only the nearest neighbours are listed, so longer bonds may be left out.", "The remaining notes are on the crystal's structure and ground state.", "The gap in r²SCAN is typically 20 to 30% too narrow, by our tests."], "caution": "Some of these results are doubtful; see the notes after them.", "structure": {"origin_choice": 2, "cell": {"a": 3.935, "c": 7.799}, "sites": [["Ba", "2c", 0.25, 0.25, 0.3227], ["Mg", "2c", 0.25, 0.25, 0.921], ["O", "2a", 0.75, 0.25, 0], ["O", "2c", 0.25, 0.25, 0.6609]], "relaxed_in": "r²SCAN", "starting_structure": "a calculated one from the Alexandria database"}, "values": {"host_band_gap_eV": 4.19, "stable_charges": [1, 0], "transition_levels": [{"charges": "+1/0", "above_valence_band_eV": 4.17, "below_conduction_band_eV": 0.02, "kind": "shallow donor"}]}, "ground_state": {"method": "r²SCAN", "program": "our DFT code", "energy_above_hull_meV_per_atom": 35, "magnetic_order": "none"}, "notes_on_the_results": {"notes": ["VASP then ran HSE06 on two of the defect's structures and on the perfect cell, with the atoms held. Those are the states that were stable in r²SCAN or might become so, and the hybrid hasn't tested any other charge. The valence-band top is the perfect cell's highest level, moved by r²SCAN's step from its k-point to the true top, and the gap of 4.2 eV is HSE06's by our DFT code.", "As the Fermi level rises through the gap, the defect's charge goes from +1 to 0. (+1/0) is shallow: no deeper state of its electron was found, and a hydrogen-like model with a calculated band mass of 0.49 free-electron masses binds it by roughly 0.018 eV. No negative state was found to be stable in the gap.", "Counting from the valence-band top, the study from r²SCAN's energies, in the same gap, has (+1/0) shallow, about 0.018 eV from the conduction-band bottom by a hydrogen-like model.", "At a charge of +1, it has 5 O at 1.81 to 1.92 Å, where Mg had 5 O at 2.03 to 2.06 Å.", "In HSE06 some of the charge is in a band at a charge of 0, so that state is left out.", "At a charge of −1 the extra electrons spread widely from each of the search's usual starting structures that settled in PBEsol, whose conduction band lies too low. So four distorted starting structures were relaxed again at a k-point where that band lies 0.69 eV higher. The lowest structure that kept those electrons localised was relaxed in r²SCAN at the usual k-point, and kept them there too.", "These further numbers aren't settled. A state at a charge of 0 isn't counted, since some of the charge is in a band. If it is counted, then by HSE06's own states, at +1 and 0, (+1/0) lies 0.32 eV inside the conduction band. The energy of so spread an electron depends on the cell. At its one k-point, the perfect crystal's lowest empty level lies 0.61 eV above the conduction-band bottom, and the electron gains up to 0.14 eV by exchange with itself.", "A shallow level's depth isn't the hybrid's own, since the model takes its mass and permittivity from the study in r²SCAN. HSE06 often makes so wide a gap too narrow, by a few tenths of an eV or, in the widest, by over 2 eV, so levels may lie further from one edge or both than is given, and one just inside the true gap may be missed."], "on_the_method": {"known_error": "Twenty donors' levels were 0.13 eV from measured ones on average, but the eight deeper than 0.1 eV were 0.3 off and the worst 1.2."}}, "run_times": {"this_property": ["Our DFT code, r²SCAN single point (8 atoms, 64 k-points): 3 s on 4 vCPUs (AMD EPYC).", "Our DFT code, HSE06 single point with band energies (8 atoms, 75 k-points, bands at 3 k-points): 34 s on 16 vCPUs (Intel Xeon).", "Our DFT code, r²SCAN single point with band energies (8 atoms, 144 k-points, bands at 4 k-points): 4 s on 4 vCPUs (AMD EPYC).", "Our DFT code, r²SCAN DFPT Γ-point phonons, permittivity and Born charges with their ground state (8 atoms, 64 k-points, further k-points of its own for the field's response): 36 s on 4 vCPUs (AMD EPYC).", "pydefect, finite-size charge corrections, 12 runs: 2 to 3 s each on 4 vCPUs, summing to 25 s.", "Its runs, timed or not, include those on the perfect crystal, and the semilocal search for the defect's structures."]}}